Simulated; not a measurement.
{"formula": "Pr7BBr12", "space_group": "R-3", "property": "magnetic ground state among collinear orders", "method": {"name": "r²SCAN+rVV10", "program": "our DFT code", "known_error": "On oxides and halides that come out as metals without a U in our tests, it told rightly whether a magnet has a net moment or is an antiferromagnet in 25 of 44, and gave moments to 32 of 38 that have no magnetic order. Its competing phases and elements may have used any of our builds. Put on one zero, their energies agreed within 0.13 meV per atom in nine of ten, but about one magnetic run in fifty ended in another state."}, "notes": ["The moments are spins alone, and a site's is that within a sphere whose radius is about 0.4 of its atom's shortest bond.", "A label such as Pr1 counts that element's sites, in the structure's order.", "The polarisation is averaged over about 0.1 eV.", "Pr is calculated as trivalent, with its 4f electrons held in the core, so their moment and levels are left out. Its PAW file is pslibrary's, regenerated with an added f projector that was set by agreement with VASP.", "Without a U, r²SCAN+rVV10 can turn an insulating oxide or halide with moments into a metal.", "r²SCAN+rVV10 can give a metal moments that are too large, or that the real one lacks, and can choose the wrong order."], "caution": "Some of these results are doubtful; see the notes after them.", "structure": {"cell": {"a": 14.919, "c": 10.064}, "sites": [["Pr", "3a", 0, 0, 0], ["Pr", "18f", 0.0458, 0.1636, 0.3447], ["B", "3b", 0, 0, 0.5], ["Br", "18f", 0.0224, 0.589, 0.1663], ["Br", "18f", 0.0529, 0.1897, 0.8437]], "relaxed_in": "r²SCAN+rVV10", "starting_structure": "a calculated one from the Alexandria database"}, "values": {"magnetic_order_without_4f_moments": "ferromagnetic", "kind_of_order_is_decided_in_this_method": true, "net_moment_without_4f_moments_μB_per_formula_unit": 2.07, "magnetisation_without_4f_moments_T": 0.037, "site_moments_without_4f_moments_μB": {"Pr1": 0.11, "Pr2": 0.09, "B": -0.1}, "spin_polarisation_at_fermi_level_percent_without_4f_moments": 10, "list_of_orders": [{"order": "parallel spins", "energy_meV_per_magnetic_atom": 0}, {"order": "no moments", "energy_meV_per_magnetic_atom": 7.6}]}, "ground_state": {"method": "r²SCAN+rVV10", "program": "our DFT code", "energy_above_hull_meV_per_atom": 12}, "notes_on_the_results": {"notes": ["By their coarse meshes of k-points, the list's energies can be several meV off.", "The pairs that Br bridges at over 140° are Pr–Br–Pr at 6.09 Å (175°).", "This is the lowest state found from seven collinear starts. The list's distances and energies, per Pr, are from rougher runs with fewer k-points, on the structure relaxed from parallel spins. With the two compared states relaxed and with the full k-points, the best other state lies 5.3 meV per Pr higher."]}}